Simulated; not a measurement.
{"formula": "La2RhIrSn4", "space_group": "Amm2", "property": "electric field gradients and quadrupole couplings", "method": {"name": "r²SCAN", "program": "dft", "known_error": "These runs use's own PAW data, which differ from the ground state's."}, "notes": ["The gradients are for atoms at rest. Vzz is the tensor's principal value of largest size. A coupling is the size of eQVzz/h, for the isotope's tabulated quadrupole moment Q (Stone, IAEA, INDC(NDS)-0833, 2021). A site's number counts its element's sites in the structure's order.", "Spin–orbit coupling is left out, which can move the gradients at and beside Ir and Sn. In our tests it moved some heavy elements' by next to nothing, and Bi's in Bi₂Se₃ by over half."], "caution": "Some of these results are doubtful; see the notes after them.", "values": {"sites": {"La1": {"Vzz_1e21_V_per_m2": 7.56, "asymmetry": 0.21, "isotope": "139La", "quadrupole_coupling_size_MHz": 37.7, "highest_NQR_line_MHz": 8.04}, "La2": {"Vzz_1e21_V_per_m2": 6.62, "asymmetry": 0.28, "isotope": "139La", "quadrupole_coupling_size_MHz": 33.0, "highest_NQR_line_MHz": 7.01}, "Rh": {"Vzz_1e21_V_per_m2": -1.48, "asymmetry": 0.32}, "Ir": {"Vzz_1e21_V_per_m2": -1.42, "asymmetry": 0.44, "Vzz_axis": "along c (towards a neighbouring Sn)", "isotope": "191Ir", "quadrupole_coupling_size_MHz": 28.1, "highest_NQR_line_MHz": 14.5}, "Sn1": {"Vzz_1e21_V_per_m2": -8.25, "asymmetry": 0.22}, "Sn2": {"Vzz_1e21_V_per_m2": 12.4, "asymmetry": 0.34}, "Sn3": {"Vzz_1e21_V_per_m2": 11.6, "asymmetry": 0.66}, "Sn4": {"Vzz_1e21_V_per_m2": -8.3, "asymmetry": 0.34}}}, "structure": {"cell": {"a": 4.622, "b": 4.568, "c": 18.937}, "sites": [["La", "2a", 0, 0, 0], ["La", "2b", 0.5, 0, 0.226], ["Rh", "2a", 0, 0, 0.7925], ["Ir", "2b", 0.5, 0, 0.4352], ["Sn", "2a", 0, 0, 0.3637], ["Sn", "2a", 0, 0, 0.6579], ["Sn", "2b", 0.5, 0, 0.5702], ["Sn", "2b", 0.5, 0, 0.8619]], "relaxed_in": "r²SCAN", "starting_structure": "a calculated one from the Open Quantum Materials Database"}, "ground_state": {"method": "r²SCAN", "program": "dft", "energy_above_hull_meV_per_atom": 9, "magnetic_order": "none"}, "notes_on_the_results": {"notes": ["At Ir, a coarser mesh of k-points changes the gradient by 10%.", "By Löwdin's projections in the DFT code, Ir's d orbitals hold 8.23 electrons, and dxy + dx²−y² − (dxz + dyz)/2 − dz² is −0.03, with z along the axis of Vzz. These counts move charge from anions to cations, so they compare only between sites with like neighbours, and to about 0.03 electron. A positive imbalance makes Vzz more positive, but uneven p orbitals, which aren't counted, often outweigh it.", "The gradient at Ir is less sure than the known error says.", "At La1, La2, Rh, Sn1, Sn2, Sn3 and Sn4, a coarser mesh of k-points may change the gradient by up to a quarter, or by 0.04 × 10²¹ V/m² where it is small."]}, "run_times": {"this_property": ["r²SCAN single point with electric field gradients (8 atoms, 1,944 k-points): 2.8 min on 4 vCPUs (Intel Xeon).", "r²SCAN single point with electric field gradients on a coarser k-mesh as a check (8 atoms, 1,050 k-points): 70 s on 4 vCPUs (Intel Xeon).", "r²SCAN single point (8 atoms, 540 k-points): 55 s on 4 vCPUs (AMD EPYC).", "Together these used 19 vCPU-minutes."]}}